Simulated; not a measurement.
{"formula": "SrRhGa", "space_group": "P4/nmm", "property": "optical response and colour of a metal", "method": {"name": "r²SCAN", "program": "dft", "known_error": "In our tests on 21 metals, its reflectance near 633 nm missed the measured one by 4 percentage points in the median, but by 19 to 28 in copper, TiN and AuAl₂, and in an earlier test by 38 in VN."}, "notes": ["The spectrum is that of independent particles, without local fields or spin–orbit coupling. The free electrons' damping isn't calculated, but taken as 0.1 eV. The transitions between bands are smeared by 0.1 eV, and their lifetimes, which would smooth peaks and dips, are left out.", "A reflectance is a flat surface's at normal incidence, and the colour is that of its mirror reflection in daylight. They and ε are means over polarisations. The film is free-standing and has that mean ε, and the sunlight is AM1.5G. The sphere is far smaller than the wavelength, and a value for a range is a mean over photon energy. The dip is the lowest clear local minimum from 390 to 750 nm, and its place is only rough."], "caution": "Some of these results are doubtful; see the notes after them.", "values": {"unscreened_plasma_energy_of_free_electrons_eV": null, "polarisation_of_plasmon_and_onset": "none, as they are those of the mean ε", "lowest_plasmon_eV": null, "interband_onset_eV": null, "reflectance_percent": {"450 nm": 46, "550 nm": 47, "633 nm": 56, "650 nm": 57}, "permittivity_at_633_nm": {"ε1": -3.4, "ε2": 15}, "dip_in_reflectance": {"wavelength_nm": 500, "reflectance_percent": 41}, "interband_ε2": {"0.5 eV": 14, "0.75 eV": 33, "1 eV": 60, "1.25 eV": 32, "1.5 eV": 21, "2 eV": 14, "3 eV": 9.4, "5 eV": 4.6}, "plasmonic_quality_−ε1/ε2_at_633_nm": 0.24, "colour_CIELAB": {"L*": 75, "a*": 8, "b*": 4, "C*": 8}, "sunlight_absorbed_by_an_opaque_piece_percent": 44, "daylight_through_a_10_nm_film_percent": 35, "width_of_hyperbolic_range_eV": 0.0, "absorption_of_a_small_sphere_in_water_um2_per_um3": {"400 to 700 nm": 22, "700 to 1350 nm": 5.4}, "mean_interband_ε2_from_800_to_2500_nm": 36}, "structure": {"origin_choice": 2, "cell": {"a": 4.398, "c": 7.42}, "sites": [["Sr", "2c", 0.25, 0.25, 0.3054], ["Rh", "2a", 0.75, 0.25, 0], ["Ga", "2c", 0.25, 0.25, 0.8369]], "relaxed_in": "r²SCAN", "starting_structure": "a calculated one from the Open Quantum Materials Database"}, "ground_state": {"method": "r²SCAN", "program": "dft", "energy_above_hull_meV_per_atom": 0, "magnetic_order": "none"}, "notes_on_the_results": {"notes": ["In this method it is a semimetal, whose few free carriers depend on how the Fermi level is smeared. Their plasma energy comes out about 1.3 eV, which is too rough to count as a value, and the plasmon gets none either.", "Up to 8 eV, the mean ε₂ of the transitions between bands has a local peak of 69 at 0.9 eV. It is already over 1 at 0.3 eV, the lowest energy that is looked at, so no onset is given.", "Between 0.5 and 5 eV, a small sphere of it in water absorbs with its most prominent peak at 4.16 eV, where its cross-section for each volume is 88 μm² per μm³ and ε is −2.1 + 3.4i for the polarisation that absorbs most. The sphere's plasmon needs ε₁ near −3.5 and a small ε₂.", "From 2.32 eV to 4.88 eV, ε₁ is negative for one polarisation and positive for another, and that is the widest of several such stretches. But to count as hyperbolic it has to be larger in size than ε₂ in both, and no such range is 0.05 eV wide. Within that stretch it comes nearest at 3.04 eV, where ε is −6.8 + 10i across c and 3.9 + 6.2i along c."]}, "run_times": {"this_property": ["r²SCAN single point with independent-particle optics (6 atoms, 392 k-points, 196-point k-mesh for the optics, 102 bands, k·p interpolation between the k-points): 47 s on 4 vCPUs (AMD EPYC)."]}}